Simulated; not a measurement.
{"formula": "C9H10HoNO9", "space_group": "P-1", "property": "one free layer's structure and bands, and the energy to peel it off the crystal", "method": {"name": "r²SCAN+rVV10, with HSE06 for the gap that is marked so", "program": "our DFT code", "known_error": "In our tests its exfoliation energies lay within the wide scatter of measurements for three crystals and 35% under the one measurement for a fourth, the gaps of 11 monolayers were on average a fifth narrower than tunnelling spectra give on a substrate (which itself narrows them), and the ionisation energies of three dichalcogenides were within 0.15 eV of the usual values on a substrate, so that with the narrow gaps their affinities came out 0.4 to 0.6 eV too large, while wide-gap BN's ionisation energy was 1.5 eV too small. Those tests were all without HSE06."}, "notes": ["The layers touch through hydrogen atoms and may be held by hydrogen bonds, which hold none of the crystals in our tests.", "Here k is in the reciprocal vectors of the layer's cell.", "The band edges leave out the 4f levels of Ho, which may really lie in the gap and set the ionisation energy or the affinity.", "The layer's values leave out spin–orbit coupling.", "The shortest contact between the crystal's layers is H–O.", "The layer was relaxed with about 14 Å of vacuum between its images, keeping its symmetry, and wasn't tested for distortions or unstable vibrations. Its cell is converged to about 0.3% by its stress, with any steps made between relaxations in fixed cells.", "The space group and the ground state are the bulk crystal's, as are the sizes of the errors in the later notes, though their warnings about the method hold for the layer too.", "The remaining notes are on the crystal's structure and ground state.", "Ho is calculated as trivalent, with its 4f electrons held in the core, so their moment and levels are left out. Its PAW file is pslibrary's, regenerated with an added f projector that was set by agreement with VASP.", "The gap in r²SCAN+rVV10 is usually too narrow, but the 4f levels that are left out, above all Pr's and Tb's, can really lie inside a wide gap, and make the real one narrower still."], "caution": "Some of these results are doubtful; see the notes after them.", "values": {"exfoliation_energy_meV_per_Å2": 43.2, "exfoliation_energy_meV_per_atom": 43, "layer_band_gap_eV": 3.16, "layer_gap_is_direct": null, "layer_least_direct_gap_eV": 3.17, "layer_least_direct_gap_at": "k = (0.5, 0)", "layer_band_gap_hse06_eV": 3.95, "layer_ionisation_energy_eV": 4.95, "layer_electron_affinity_eV": 1.79, "layer_magnetic_order_without_4f_moments": "none", "layer_thickness_between_outermost_nuclei_Å": 14.72, "layer_strain_when_freed_percent": {"least": 0.2, "greatest": 2.1}, "layer_spacing_in_the_crystal_Å": 9.73, "shortest_contact_between_layers_Å": 1.76}, "structure": {"free_layer": {"layer_group_in_its_standard_setting": "p-1", "cell": {"a": 7.17, "b": 8.574, "gamma": 94.59}, "columns": ["element", "x", "y", "height_Å"], "atoms": [["N", 0.7614, 0.7523, -5.514], ["N", 0.2386, 0.2476, 5.514], ["H", 0.8118, 0.5216, -7.362], ["H", 0.5843, 0.4921, -6.687], ["H", 0.7072, 0.7879, -6.385], ["H", 0.759, 0.3701, -6.184], ["H", 0.8761, 0.4309, -3.947], ["H", 0.7422, 0.1246, -3.7], ["H", 0.5749, 0.2144, -3.146], ["H", 0.9042, 0.9069, -2.574], ["H", 0.1448, 0.237, -1.757], ["H", 0.1035, 0.0824, -1.015], ["H", 0.8965, 0.9176, 1.015], ["H", 0.8552, 0.763, 1.757], ["H", 0.0958, 0.0931, 2.574], ["H", 0.4251, 0.7856, 3.146], ["H", 0.2578, 0.8754, 3.7], ["H", 0.1239, 0.5691, 3.947], ["H", 0.241, 0.6299, 6.184], ["H", 0.2928, 0.2121, 6.385], ["H", 0.4157, 0.5079, 6.687], ["H", 0.1882, 0.4784, 7.362], ["Ho", 0.7804, 0.2767, -0.806], ["Ho", 0.2196, 0.7233, 0.806], ["C", 0.733, 0.4893, -6.454], ["C", 0.7876, 0.5978, -5.33], ["C", 0.799, 0.8703, -4.582], ["C", 0.8581, 0.5526, -4.14], ["C", 0.8716, 0.8203, -3.343], ["C", 0.8991, 0.6659, -3.136], ["C", 0.9716, 0.6151, -1.802], ["C", 0.4896, 0.5254, -0.739], ["C", 0.4177, 0.0424, -0.279], ["C", 0.5823, 0.9576, 0.279], ["C", 0.5104, 0.4746, 0.739], ["C", 0.0284, 0.3849, 1.802], ["C", 0.1009, 0.3341, 3.136], ["C", 0.1284, 0.1797, 3.343], ["C", 0.1419, 0.4474, 4.14], ["C", 0.201, 0.1297, 4.582], ["C", 0.2124, 0.4022, 5.33], ["C", 0.267, 0.5107, 6.454], ["O", 0.767, 0.0068, -4.899], ["O", 0.7057, 0.2017, -3.01], ["O", 0.0457, 0.1554, -1.621], ["O", 0.9826, 0.4704, -1.616], ["O", 0.594, 0.4668, -1.574], ["O", 0.3702, 0.6207, -0.978], ["O", 0.0155, 0.7201, -0.967], ["O", 0.4559, 0.1672, -0.891], ["O", 0.2562, 0.9768, -0.068], ["O", 0.7438, 0.0232, 0.068], ["O", 0.5441, 0.8328, 0.891], ["O", 0.9845, 0.2799, 0.967], ["O", 0.6298, 0.3793, 0.978], ["O", 0.406, 0.5332, 1.574], ["O", 0.0174, 0.5296, 1.616], ["O", 0.9543, 0.8446, 1.621], ["O", 0.2943, 0.7984, 3.01], ["O", 0.233, 0.9932, 4.899]], "relaxed_in": "r²SCAN+rVV10"}, "bulk_crystal": {"cell": {"a": 7.155, "b": 8.399, "c": 10.31, "alpha": 106.22, "beta": 98.81, "gamma": 94.37}, "sites": [["N", "2i", 0.1751, 0.0456, 0.4164], ["H", "2i", 0.0248, 0.6405, 0.6343], ["H", "2i", 0.0317, 0.7373, 0.2618], ["H", "2i", 0.1041, 0.0446, 0.3218], ["H", "2i", 0.1627, 0.501, 0.6127], ["H", "2i", 0.1779, 0.6351, 0.3599], ["H", "2i", 0.2757, 0.7379, 0.2525], ["H", "2i", 0.3381, 0.3197, 0.727], ["H", "2i", 0.3403, 0.7879, 0.5881], ["H", "2i", 0.4188, 0.453, 0.1011], ["H", "2i", 0.4013, 0.3455, 0.198], ["Ho", "2i", 0.2613, 0.7424, 0.9075], ["C", "2i", 0.0319, -0.0011, 0.0743], ["C", "2i", 0.0884, 0.4622, 0.0245], ["C", "2i", 0.1733, 0.7433, 0.3216], ["C", "2i", 0.2133, 0.1999, 0.5141], ["C", "2i", 0.2203, 0.8997, 0.4385], ["C", "2i", 0.3042, 0.2015, 0.6469], ["C", "2i", 0.3072, 0.9026, 0.5674], ["C", "2i", 0.3475, 0.0552, 0.6724], ["C", "2i", 0.4361, 0.0574, 0.8153], ["O", "2i", 0.0544, 0.9199, 0.8365], ["O", "2i", 0.066, 0.3591, 0.0886], ["O", "2i", 0.1357, 0.6023, 0.6805], ["O", "2i", 0.1651, 0.3273, 0.4817], ["O", "2i", 0.1651, 0.9166, 0.096], ["O", "2i", 0.2432, 0.5137, -0.0043], ["O", "2i", 0.4464, 0.918, 0.8382], ["O", "2i", 0.5049, 0.5876, 0.8292], ["O", "2i", 0.4948, 0.1966, 0.902]], "relaxed_in": "r²SCAN+rVV10", "starting_structure": "a measured one from the Crystallography Open Database"}}, "ground_state": {"method": "r²SCAN+rVV10", "program": "our DFT code", "energy_above_hull_meV_per_atom": 114, "magnetic_order_without_4f_moments": "none"}, "notes_on_the_results": {"notes": ["The layer changes its shape when it's freed, with atoms moving by up to 1.1 Å.", "The layer's gap comes out indirect, with its valence top at k = (0.5, −0.5) and its conduction bottom at Γ, but by under 0.1 eV, too little for the method to settle.", "In HSE06, by our DFT code, at the same positions and without spin–orbit coupling, the layer's gap is 3.95 eV, direct or nearly so. The crystal's gap in HSE06 is 3.73 eV."]}, "run_times": {"this_property": ["Our DFT code, r²SCAN+rVV10 single point, 5 runs (60 atoms): from 13 s (12 k-points, cell with vacuum) to 24 s (36 k-points) on 16 vCPUs, summing to 89 s.", "Our DFT code, r²SCAN+rVV10 relaxation in a fixed cell, 6 runs (60 atoms, 12 k-points, cell with vacuum): from 29 s (9 steps) to 2.9 min (20 steps) on 16 vCPUs, summing to 8.5 min.", "Our DFT code, r²SCAN+rVV10 single point with band energies, 2 runs (60 atoms, 12 k-points, cell with vacuum): 54 s (bands at 35 k-points) and 57 s (bands at 42 k-points) on 16 vCPUs (Intel Xeon).", "Our DFT code, HSE06 single point with band energies, 2 runs (60 atoms): 4.4 min (18 k-points, bands at 2 k-points) and 12 min (4 k-points, bands at 1 k-point, cell with vacuum) on 32 vCPUs (Intel Xeon).", "Together these used 12 vCPU-hours."]}}